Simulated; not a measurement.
{"formula": "Rh2GaAs", "space_group": "P2_1/c", "property": "orbital make-up of the electronic states", "method": {"name": "r²SCAN, with Löwdin's projections of the states", "program": "our DFT code", "known_error": "In our tests on 61 crystals, our DFT code and VASP agreed within 0.05 eV on a centre and 1 point on a share nine times in ten, but another choice of orbitals often changes a share by 10 to 60% of itself, and typically moves a centre by 0.1 eV, or by 0.3 for an early metal's d and 0.7 for a metal's p."}, "notes": ["Our DFT code projects the states on free atoms' orbitals, made orthogonal by Löwdin's method, and our own script averages over energy, so counts and shares are approximate.", "A shell's centre is the mean energy of the middle 80% of its filled states, over all its element's atoms, and its marks are the means around their 10% and 90% points. Its count includes its share of the bonds, so a formally empty shell has one too.", "Energies are from the Fermi level, and states are counted down to −12 eV, or −17 for Ga 4s, Ga 4p, As 4s and As 4p. A shell may have gaps between its marks, so its centre is a mean and needn't be a level. Weight in a distant band can pull a mark far out, and the centre too.", "Densities of states are of both spins, and are converged to about 5%, except beside narrow peaks and in dips. Those at the Fermi level are averaged over about 0.1 eV, so beside a steep edge they take in its tail.", "The rest of the states lies in shells that aren't named, such as most elements' outer s, or in no orbital, as between the atoms. Most metals' empty p shells aren't projected on, so their neighbours' counts and shares take in part of that weight."], "structure": {"cell": {"a": 6.898, "b": 6.297, "c": 5.648, "beta": 89.97}, "sites": [["Rh", "4e", 0.1055, 0.2075, 0.4924], ["Rh", "4e", 0.3574, 0.7017, 0.0052], ["Ga", "4e", 0.3805, 0.0845, 0.1962], ["As", "4e", 0.1339, 0.5621, 0.3053]], "relaxed_in": "r²SCAN", "starting_structure": "a calculated one from the Alexandria database"}, "values": {"filled_shells": {"Rh 4d": {"electrons_per_atom": 8.3, "centre_eV": -2.62, "lower_mark_eV": -5.2, "upper_mark_eV": -0.9}, "Ga 4s": {"electrons_per_atom": 1.2, "centre_eV": -6.46, "lower_mark_eV": -8.2, "upper_mark_eV": -2.7}, "Ga 4p": {"electrons_per_atom": 1.9, "centre_eV": -3.26, "lower_mark_eV": -8.0, "upper_mark_eV": -0.6}, "As 4s": {"electrons_per_atom": 1.5, "centre_eV": -12.0, "lower_mark_eV": -13.1, "upper_mark_eV": -6.5}, "As 4p": {"electrons_per_atom": 3.2, "centre_eV": -4.61, "lower_mark_eV": -6.9, "upper_mark_eV": -1.2}}, "states_at_the_fermi_level_per_eV_per_atom": 0.41, "mean_states_per_eV_per_atom_in_ranges_from_the_fermi_level": {"−1.5 to 0 eV": 0.88, "−0.3 to 0 eV": 0.53, "0 to 0.3 eV": 0.33, "0 to 1.5 eV": 0.31}, "shares_at_the_fermi_level_percent": {"Rh 4d": 55, "Ga 4p": 17, "As 4p": 16, "Ga 4s": 3, "As 4s": 3, "the rest": 5}, "states_at_the_fermi_level_per_eV_per_atom_of_its_element": {"Rh 4d": 0.45, "Ga 4s": 0.052, "Ga 4p": 0.29, "As 4s": 0.048, "As 4p": 0.26}}, "ground_state": {"method": "r²SCAN", "program": "our DFT code", "energy_above_hull_meV_per_atom": 61, "magnetic_order": "none"}, "notes_on_the_results": {"notes": ["Within 1.5 eV of the Fermi level the density of states, per eV and atom and averaged over about 0.1 eV, is highest (1.43) at −1.25 eV. Within 1.5 eV of the Fermi level it is lowest (0.24) at +0.60 eV."]}, "run_times": {"this_property": ["Our DFT code, r²SCAN single point with density of states (16 atoms, 210 k-points, 1,320-point k-mesh for the density of states): 2.2 min on 16 vCPUs (Intel Xeon)."]}}